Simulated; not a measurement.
{"formula": "BiCuO2", "space_group": "P2_1/m", "property": "lattice thermal conductivity", "of": {"temperature_K": 600}, "method": {"name": "the phonons' Boltzmann equation with three-phonon, four-phonon and isotope scattering, and wave-like tunnelling between branches, on forces from r²SCAN+rVV10", "program": "The DFT code, phono3py 4.13 and FourPhonon 1.3, with our own scripts for the force constants", "known_error": "In our test of r²SCAN+rVV10 near 300 K on 14 crystals of layers or chains, and none of molecules, it was typically a factor of 1.4 from the measured value, and mostly too high."}, "notes": ["The crystal is taken as perfectly ordered, and any mixing of its elements on one kind of site, as in a solid solution, would usually lower the conductivity, and greatly if their masses differ widely.", "The conductivity is a mean over directions, for the perfect lattice as it is at 0 K, whether or not that survives to this temperature.", "The force constants were fitted to the forces in 178 randomly displaced supercells, with Born charges found by perturbation theory with r²SCAN.", "Across weak bonds the value is the least sure: in three layered crystals, other random supercells moved it by 11 to 24%, and the ratio of the best direction to the worst by up to 37%.", "The strongest bonds set the cubic forces' share, which says little of a loosely held atom.", "The carriers' medians are weighted by the heat that each mode carries, and that of the free path needn't be the product of the other two. These medians follow whichever modes still carry the heat, so more scattering can raise them.", "Branches are counted from the lowest at each wavevector.", "The phonons' mesh has 1,377 wavevectors, and a listed mode's share of the heat is that of all its equivalent wavevectors together. The modes nearest Γ also stand for the longer waves that the mesh misses, so their shares, and those of the lowest frequencies, depend on the mesh. The four-phonon rates are sampled at random, so the lifetime and share of a mode that is scattered mostly that way can be far off.", "Tunnelling between branches is in the conductivity, and is left out of the shares of the heat and of the medians.", "The grains' walls are taken to scatter every phonon. The values by axis within one grain have the bulk crystal's tunnelling.", "Wavevectors q are in the reciprocal axes of the conventional cell.", "The vibrations are calculated without spin–orbit coupling, which can shift them with such heavy atoms.", "The remaining notes are on the crystal's structure and ground state.", "r²SCAN binds monovalent Cu in oxides too weakly against divalent Cu and the metal, by about 0.1 eV for each Cu atom in our test against measurement. So it makes Cu₂O unstable against CuO and Cu, though the real one is stable.", "r²SCAN+rVV10 puts Cu's and Ag's filled d levels too high, so such a compound's gap is typically 0.8 to 1.5 eV too narrow, and can close."], "caution": "Some of these results are doubtful; see the notes after them.", "values": {"conductivity_W_per_m_K": 2.6, "conductivity_by_axis_W_per_m_K": {"a": 2.9, "b": 3.3, "c": 2.0}, "principal_conductivities_W_per_m_K": [1.7, 2.9, 3.3], "isotopically_pure_conductivity_W_per_m_K": 2.6, "conductivity_in_100_nm_grains_W_per_m_K": 2.0, "conductivity_by_axis_within_one_100_nm_grain_W_per_m_K": {"a": 2.1, "b": 2.7, "c": 1.6}, "frequency_below_which_heat_is_carried_in_100_nm_grains_cm-1": {"50%": 45, "90%": 210}, "percent_of_heat_by_the_lowest_three_branches_in_100_nm_grains": 72, "lattice_thermal_diffusivity_mm2_per_s": 1.0, "isochoric_heat_capacity_MJ_per_m3_K": 2.51, "heat_carriers": {"median_free_path_nm": 22, "median_speed_km_per_s": 2.1, "median_lifetime_ps": 9.5, "percent_of_heat_capacity_that_carries_half_the_heat": 0.96}, "frequency_below_which_heat_is_carried_cm-1": {"50%": 37, "90%": 140}, "percent_of_heat_by_frequency_cm-1": {"0 to 50": 66, "50 to 100": 19, "100 to 150": 5, "150 to 200": 2, "200 to 250": 2, "250 to 300": 2, "over 300": 4}, "percent_of_heat_by_branch": {"1": 28, "2": 30, "3": 21, "4": 4, "5": 2, "6": 2, "7 to 24": 13}, "modes_that_carry_the_most_heat": [{"branch": 2, "at": "q = (1/9, 1/17, −1/9)", "equivalent_wavevectors": 4, "frequency_cm-1": 19, "speed_km_per_s": 2.7, "lifetime_ps": 43, "percent_of_heat": 2.0}, {"branch": 3, "at": "q = (1/9, 0, 0)", "equivalent_wavevectors": 2, "frequency_cm-1": 26, "speed_km_per_s": 3.7, "lifetime_ps": 32, "percent_of_heat": 1.8}, {"branch": 1, "at": "q = (0, 0, 1/9)", "equivalent_wavevectors": 2, "frequency_cm-1": 9, "speed_km_per_s": 2.4, "lifetime_ps": 79, "percent_of_heat": 1.8}, {"branch": 3, "at": "q = (0, 1/17, 0)", "equivalent_wavevectors": 2, "frequency_cm-1": 21, "speed_km_per_s": 3.7, "lifetime_ps": 34, "percent_of_heat": 1.6}, {"branch": 3, "at": "q = (1/9, 1/17, 0)", "equivalent_wavevectors": 4, "frequency_cm-1": 29, "speed_km_per_s": 3.2, "lifetime_ps": 22, "percent_of_heat": 1.5}, {"branch": 2, "at": "q = (1/9, 1/17, 0)", "equivalent_wavevectors": 4, "frequency_cm-1": 19, "speed_km_per_s": 2.4, "lifetime_ps": 41, "percent_of_heat": 1.5}, {"branch": 1, "at": "q = (0, 1/17, 0)", "equivalent_wavevectors": 2, "frequency_cm-1": 7, "speed_km_per_s": 1.3, "lifetime_ps": 200, "percent_of_heat": 1.2}, {"branch": 1, "at": "q = (0, 1/17, 1/9)", "equivalent_wavevectors": 4, "frequency_cm-1": 12, "speed_km_per_s": 1.8, "lifetime_ps": 59, "percent_of_heat": 1.2}], "heat_capacity_weighted_anharmonic_linewidth_percent_of_frequency": 7.5, "cubic_forces_at_classical_thermal_displacements_percent_of_harmonic": 27, "four_phonon_percent_of_heat_carrying_phonons_scattering": 16, "tunnelling_percent_of_conductivity": 12}, "structure": {"cell": {"a": 6.019, "b": 3.559, "c": 6.624, "beta": 117.71}, "sites": [["Bi", "2e", 0.0864, 0.25, 0.2723], ["Cu", "2e", 0.4667, 0.25, 0.8393], ["O", "2e", 0.1248, 0.25, 0.6964], ["O", "2e", 0.7994, 0.25, 0.9205]], "relaxed_in": "r²SCAN+rVV10", "starting_structure": "a calculated one from the Materials Project"}, "ground_state": {"method": "r²SCAN+rVV10", "program": "dft", "energy_above_hull_meV_per_atom": 63, "magnetic_order": "none"}, "notes_on_the_results": {"notes": ["The direction of the lowest principal value lies 5° from the normal to a and b.", "The conductivity would be 18% higher without four-phonon scattering, and 1% lower in the relaxation-time approximation.", "Our own correction for the longest sound waves, which phono3py's mesh samples poorly, gives 10% of the conductivity.", "Tunnelling isn't calculated again for the mean values without four-phonon scattering, with one isotope of each element and in grains, but is held at 0.32 W/(m K).", "By the fitted force constants, the lowest optical mode at Γ is 64 cm⁻¹, moving the atoms mostly along b, with 99% of its kinetic energy on Bi; and the lowest mode of the waves that double the cell, at q = (1/2, 0, 0), is 25 cm⁻¹, moving the atoms mostly along b, with 91% of its kinetic energy on Bi. Under 40 cm⁻¹ the fit can be off by tens of cm⁻¹, and can hide a weak instability.", "At 600 K its phonons are strongly damped. Heat then also shifts their frequencies, which is left out, and can change the value by a third or more.", "A separate calculation of its harmonic spectrum, by frozen waves, found no imaginary mode at its own wavevectors.", "The remaining notes are on the crystal's structure and ground state.", "Learned potentials relaxed some other structures of this formula and put them higher, and DFT didn't calculate them, so one may still be lower."]}, "run_times": {"this_property": ["Drawing of randomly displaced supercells: 1 s on 4 vCPUs (AMD EPYC).", "r²SCAN+rVV10 single point, 138 runs: from 7 s (32 atoms, 12 k-points) to 27 s (40 atoms, 15 k-points) on 16 vCPUs, summing to 30 min.", "r²SCAN+rVV10 single point, 44 runs (24 atoms): from 18 s to 33 s (both of those: 18 k-points) on 4 vCPUs (AMD EPYC), summing to 18 min.", "r²SCAN DFPT permittivity and Born charges with their ground state (8 atoms, 180 k-points, further k-points of its own for the field's response): 20 s on 16 vCPUs (AMD EPYC).", "phono3py and FourPhonon, phonon Boltzmann transport with three-phonon scattering and randomly sampled four-phonon processes, after a fit of force constants to given forces (8 atoms, 1,377 three-phonon q-points): 6.7 min on 16 vCPUs (AMD EPYC).", "Together these used 11 vCPU-hours."]}}